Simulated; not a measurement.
{"formula": "La5Rh2Au5", "space_group": "C2/m", "property": "optical response and colour of a metal", "method": {"name": "r²SCAN", "program": "dft", "known_error": "In our tests on 21 metals, its reflectance near 633 nm missed the measured one by 4 percentage points in the median, but by 19 to 28 in copper, TiN and AuAl₂, and in an earlier test by 38 in VN."}, "notes": ["The spectrum is that of independent particles, without local fields or spin–orbit coupling. The free electrons' damping isn't calculated, but taken as 0.1 eV. The transitions between bands are smeared by 0.1 eV, and their lifetimes, which would smooth peaks and dips, are left out.", "A reflectance is a flat surface's at normal incidence, and the colour is that of its mirror reflection in daylight. They and ε are means over polarisations. The film is free-standing and has that mean ε, and the sunlight is AM1.5G. The sphere is far smaller than the wavelength, and a value for a range is a mean over photon energy.", "r²SCAN puts the filled d bands of Au too high, so any transitions from them begin too low, in a true metal by some tenths of an eV. r²SCAN misplaces the f levels of La, so the transitions from or to them are unreliable.", "The lowest plasmon is taken as the first energy at which ε₁ rises through zero with an ε₂ under 2, or under 5 if that zero is sharp. The strongest peak of energy loss can lie far higher. Over 8 eV ε₁ often grazes zero, so the plasmon can be many eV wide, and another zero could have counted. Its energy hasn't been tested against measurement."], "values": {"unscreened_plasma_energy_of_free_electrons_eV": 2.94, "least_unscreened_plasma_energy_over_polarisations_eV": 2.41, "polarisation_of_plasmon_and_onset": "in the direction in which the crystal conducts best", "lowest_plasmon_eV": 11.54, "interband_onset_eV": null, "reflectance_percent": {"450 nm": 48, "550 nm": 51, "633 nm": 51, "650 nm": 51}, "permittivity_at_633_nm": {"ε1": -0.75, "ε2": 16}, "interband_ε2": {"0.5 eV": 78, "0.75 eV": 48, "1 eV": 32, "1.25 eV": 23, "1.5 eV": 18, "2 eV": 16, "3 eV": 10, "5 eV": 7.1}, "plasmonic_quality_−ε1/ε2_at_633_nm": 0.05, "colour_CIELAB": {"L*": 77, "a*": -1, "b*": 3, "C*": 3}, "sunlight_absorbed_by_an_opaque_piece_percent": 43, "daylight_through_a_10_nm_film_percent": 29, "width_of_hyperbolic_range_eV": 0.0, "absorption_of_a_small_sphere_in_water_um2_per_um3": {"400 to 700 nm": 20, "700 to 1350 nm": 6.7}, "mean_interband_ε2_from_800_to_2500_nm": 36}, "structure": {"cell": {"a": 17.196, "b": 4.063, "c": 11.953, "beta": 133.25}, "sites": [["La", "2a", 0, 0, 0], ["La", "4i", 0.1083, 0, 0.4058], ["La", "4i", 0.1901, 0, 0.8079], ["Rh", "4i", 0.3817, 0, 0.7524], ["Au", "2d", 0, 0.5, 0.5], ["Au", "4i", 0.2553, 0, 0.32], ["Au", "4i", 0.4152, 0, 0.1319]], "relaxed_in": "r²SCAN", "starting_structure": "a calculated one from the Alexandria database"}, "ground_state": {"method": "r²SCAN", "program": "dft", "energy_above_hull_meV_per_atom": 23, "magnetic_order": "none"}, "notes_on_the_results": {"notes": ["The free electrons' plasma energy is 2.94 eV (3.4 along b, 2.9 at 16° from a and 2.4 at 60° from c). The plasmon is given for light polarised in the direction in which the crystal conducts best. That polarisation's ε₁ first rises through zero at 3.71 eV, but with an ε₂ of 7.3 that is too damped to count as a plasmon. The lowest zero that is sharp, or has little loss, is the plasmon at 11.54 eV.", "For light polarised in the direction in which the crystal conducts best, the ε₂ of the transitions between bands is already over 1 at 0.3 eV, the lowest energy that is looked at, so no onset is given. A clear window, in which it stays under 1 just above the plasmon, is looked for only where the plasmon lies under 5 eV.", "At 633 nm, by axis, ε is −3.7 + 17i along b, −0.27 + 15i nearly perpendicular to the bc plane and 1.7 + 17i at 9° from c. Depending on the polarisation, the reflectance runs from 49 to 56%, a contrast of 7 points.", "The absorption of a small sphere of it in water has no strong, clear peak between 0.5 and 5 eV, but rises to 63 μm² per μm³ by 5 eV. The sphere's plasmon needs ε₁ near −3.5 and a small ε₂.", "From 4.70 eV to 6.11 eV, ε₁ is negative for one polarisation and positive for another, and that is the widest of several such stretches. But to count as hyperbolic it has to be larger in size than ε₂ in both, and no such range is 0.05 eV wide. Within that stretch it comes nearest at 5.64 eV, where ε is −1.4 + 6.2i along b and 0.46 + 5.3i at 20° from a."]}, "run_times": {"this_property": ["r²SCAN single point with independent-particle optics (12 atoms, 192 k-points, 248 bands, k·p interpolation between the k-points): 1.7 min on 16 vCPUs (AMD EPYC)."]}}